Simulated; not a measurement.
{"material": "amorphous B₃₉Al₃₄Si₂₇ oxide", "family": "silicate glasses and oxynitrides", "design": {"base": "Al", "second": "B", "second_percent": 39, "third": "Si", "third_percent": 27, "fourth": null, "fourth_percent": 0, "nitrogen": 0}, "nominal_atomic_percent": {"Al": 12.9, "B": 14.8, "O": 62.05, "Si": 10.25}, "method": "One cell of this glass, which learned potentials quenched from the melt and DFT then relaxed. One cell's values scatter about the glass's. Springs kept the hot anions from pairing. So fast a quench leaves more disorder than a real glass has, and the composition may really crystallise or unmix. VASP then calculated the cells in r²SCAN+rVV10 at one k-point, without spin. A cell counts as relaxed if no force is over 0.15 eV/Å. A learned potential proposes how the ions follow a strain or a field, and directions in which it slides are pinned. That can leave one cell's modulus a fifth too high. The moduli are Voigt's averages, an upper bound. Neighbours are counted within 1.32 times the cation's usual distance to its three nearest anions, and their means are over the cations. The mean bond length averages each kind of bond's median. The formation energy is from the elements' crystals and molecules, whose runs had their own cutoff and k-meshes, with no correction. The electrons' responses are plain r²SCAN's. The spectrum is of independent electrons on a finer mesh, with the empty bands raised by HSE06's shift. Tauc's line is fitted where α is 30,000 to 200,000 per cm, and no gap is given where it ends well below the cells' lowest transitions. The index is at 633 nm, from ε∞ in a finite field, with that spectrum's dispersion.", "check_against_measurements": {"summary": "Against measurements on dense films and bulk glasses of oxides and oxynitrides, this method's mean error, and its root-mean-square error in a change, were: density 1% low and 5% (45 cases); Young's modulus 18% low and 21% (29 cases); index 1% high and 3% (34 cases); dielectric constant κ 3% low and 37% (76 cases); Tauc gap 13% low and 23% (31 cases, and 1 with no value). Over amorphous materials of all sorts, they were 1% high and 2% for 50 bond lengths, and 1% high and 13% for 53 coordination numbers. No formation energy or thermal conductivity was compared.", "properties": {"density": {"bar": "met", "least_change_taken_as_resolved": "12%"}, "Young's modulus": {"bar": "missed, with an error in a change of 21% (23% among films), against a bar of 11% and 64% for predicting no change", "least_change_taken_as_resolved": "26%"}, "refractive index": {"bar": "missed, with an error in a change of 4.1% among films, against a bar of 3.5% and 19% for predicting no change", "least_change_taken_as_resolved": "7%"}, "dielectric constant κ": {"bar": "missed, with an error in a change of 37% (45% among films), against a bar of 15% and 90% for predicting no change", "least_change_taken_as_resolved": "57%"}, "Tauc gap": {"bar": "missed, with an error in a change of 23%, against a bar of 9% and 39% for predicting no change", "least_change_taken_as_resolved": "26%"}, "mean bond length": {"bar": "missed, with an error in a change of 2.7% among films, against a bar of 2% and 22% for predicting no change", "least_change_taken_as_resolved": "4%"}, "mean coordination number": {"bar": "missed, with an error in a change of 13% (15% among films), against a bar of 10% and 69% for predicting no change", "least_change_taken_as_resolved": "17%"}}}, "atoms_in_the_cell": {"Al": 13, "B": 15, "O": 62, "Si": 10}, "density_g_per_cm3": 2.14, "youngs_modulus_gpa": 62.715, "mean_coordination": 3.684, "mean_bond_length_angstrom": 1.594, "formation_energy_ev_per_atom": -2.843, "bulk_modulus_gpa": 43.292, "shear_modulus_gpa": 24.915, "failures": [], "structure_from_the_learned_potential": {"cubic_cell_side_angstrom": 11.154, "positions_angstrom": {"Al": [[6.812, 3.996, 3.041], [7.853, 9.457, 4.213], [2.493, 1.366, 8.106], [10.827, 4.29, 5.516], [0.193, 5.443, 8.605], [5.274, 10.035, 3.764], [9.566, 3.148, 9.888], [4.665, 4.998, 5.922], [2.646, 10.584, 3.459], [2.956, 6.706, 1.762], [10.534, 7.321, 6.309], [6.741, 7.988, 0.526], [10.571, 5.543, 0.698]], "B": [[6.376, 7.288, 4.887], [8.385, 5.805, 5.295], [1.111, 8.293, 8.19], [4.113, 11.051, 6.135], [10.322, 9.636, 8.641], [7.057, 4.286, 5.772], [0.462, 1.155, 3.005], [0.451, 3.127, 7.98], [1.731, 5.944, 10.4], [5.588, 9.752, 7.81], [9.892, 1.887, 4.599], [8.055, 4.422, 0.679], [9.543, 9.401, 10.979], [4.067, 4.67, 3.338], [1.217, 7.957, 3.945]], "O": [[0.008, 1.498, 4.249], [5.275, 4.739, 2.777], [8.546, 8.574, 0.383], [2.956, 5.009, 2.458], [3.948, 10.683, 4.76], [4.118, 10.325, 2.399], [0.862, 1.916, 7.691], [3.834, 5.144, 7.389], [9.956, 10.463, 0.518], [8.183, 0.908, 1.642], [9.152, 8.093, 6.977], [6.191, 8.586, 4.314], [9.802, 5.822, 5.44], [5.223, 10.414, 6.653], [10.815, 1.328, 1.905], [1.837, 9.093, 3.624], [10.174, 8.996, 9.851], [9.032, 8.913, 3.089], [9.629, 5.768, 8.369], [0.428, 7.738, 4.987], [3.314, 9.485, 11.056], [8.162, 4.226, 1.981], [2.514, 6.461, 0.153], [2.1, 5.252, 9.255], [3.699, 4.483, 4.593], [4.685, 9.508, 8.801], [6.559, 2.299, 3.262], [0.312, 9.39, 7.926], [6.874, 4.48, 0.021], [1.55, 6.847, 3.011], [3.3, 0.761, 6.671], [7.649, 4.63, 4.548], [5.883, 9.461, 0.746], [9.3, 10.383, 8.141], [8.39, 3.458, 8.661], [7.37, 7.157, 1.943], [8.826, 1.156, 4.152], [0.897, 4.554, 4.36], [9.73, 2.982, 5.363], [5.815, 6.911, 10.757], [5.921, 3.726, 6.04], [9.568, 1.706, 10.75], [6.822, 10.827, 3.504], [4.137, 7.885, 1.918], [0.442, 4.268, 7.121], [7.746, 7.008, 4.934], [1.725, 0.71, 2.881], [0.516, 4.692, 1.712], [2.285, 8.43, 8.845], [3.176, 2.865, 8.696], [8.163, 10.12, 5.732], [4.629, 4.718, 9.882], [2.549, 11.128, 9.157], [0.617, 7.068, 7.691], [0.335, 6.051, 10.394], [10.065, 6.87, 1.664], [6.935, 5.679, 8.845], [9.286, 4.53, 11.105], [11.14, 3.594, 9.222], [7.847, 5.107, 6.603], [6.88, 9.304, 7.923], [5.42, 6.519, 5.366]], "Si": [[6.027, 5.451, 10.167], [8.249, 4.993, 8.238], [3.506, 4.414, 8.757], [1.33, 5.141, 2.991], [8.337, 9.471, 7.166], [7.589, 1.108, 3.126], [8.832, 7.818, 1.947], [4.344, 9.278, 1.115], [3.188, 9.708, 9.435], [9.637, 0.851, 0.925]]}}, "structure_relaxed_by_dft": {"cubic_cell_side_angstrom": 11.149, "positions_angstrom": {"Al": [[6.818, 4.002, 3.005], [7.826, 9.449, 4.236], [2.498, 1.364, 8.116], [10.834, 4.281, 5.519], [0.212, 5.448, 8.593], [5.246, 10.008, 3.784], [9.563, 3.17, 9.889], [4.658, 4.947, 5.888], [2.628, 10.582, 3.477], [2.972, 6.695, 1.764], [10.528, 7.304, 6.299], [6.742, 8.014, 0.535], [10.575, 5.579, 0.68]], "B": [[6.355, 7.252, 4.869], [8.384, 5.785, 5.28], [1.128, 8.287, 8.186], [4.104, 11.022, 6.159], [10.331, 9.627, 8.64], [7.072, 4.249, 5.755], [0.429, 1.154, 3.031], [0.46, 3.12, 7.979], [1.75, 5.965, 10.387], [5.592, 9.723, 7.839], [9.846, 1.892, 4.636], [8.059, 4.46, 0.657], [9.549, 9.405, 10.972], [4.084, 4.635, 3.309], [1.217, 7.944, 3.94]], "O": [[11.112, 1.481, 4.28], [5.288, 4.759, 2.741], [8.536, 8.603, 0.398], [2.956, 4.998, 2.451], [3.919, 10.648, 4.784], [4.093, 10.307, 2.42], [0.868, 1.905, 7.702], [3.816, 5.126, 7.344], [9.978, 10.479, 0.49], [8.168, 0.838, 1.659], [9.16, 8.103, 6.961], [6.171, 8.567, 4.323], [9.807, 5.811, 5.42], [5.2, 10.356, 6.673], [10.775, 1.349, 1.933], [1.828, 9.082, 3.604], [10.163, 8.973, 9.844], [9.016, 8.928, 3.111], [9.643, 5.777, 8.326], [0.436, 7.723, 4.991], [3.304, 9.474, 11.073], [8.176, 4.248, 1.959], [2.53, 6.472, 0.154], [2.108, 5.267, 9.236], [3.725, 4.373, 4.557], [4.698, 9.483, 8.841], [6.534, 2.308, 3.201], [0.331, 9.389, 7.934], [6.874, 4.529, 0.003], [1.561, 6.83, 3.013], [3.315, 0.765, 6.691], [7.653, 4.605, 4.523], [5.882, 9.48, 0.772], [9.305, 10.381, 8.147], [8.401, 3.468, 8.645], [7.364, 7.17, 1.95], [8.756, 1.197, 4.183], [0.893, 4.509, 4.337], [9.715, 2.984, 5.422], [5.841, 6.959, 10.715], [5.936, 3.704, 6.046], [9.521, 1.748, 10.778], [6.784, 10.817, 3.531], [4.166, 7.866, 1.922], [0.467, 4.268, 7.116], [7.732, 6.988, 4.93], [1.697, 0.71, 2.906], [0.511, 4.705, 1.686], [2.298, 8.413, 8.855], [3.17, 2.871, 8.698], [8.132, 10.133, 5.748], [4.637, 4.756, 9.839], [2.561, 11.116, 9.162], [0.629, 7.066, 7.677], [0.349, 6.073, 10.374], [10.067, 6.9, 1.655], [6.943, 5.692, 8.805], [9.288, 4.577, 11.069], [11.137, 3.605, 9.216], [7.859, 5.086, 6.579], [6.891, 9.29, 7.949], [5.394, 6.467, 5.321]], "Si": [[6.033, 5.491, 10.133], [8.259, 5.002, 8.211], [3.503, 4.422, 8.731], [1.328, 5.123, 2.977], [8.335, 9.474, 7.176], [7.55, 1.096, 3.125], [8.827, 7.838, 1.957], [4.341, 9.276, 1.132], [3.196, 9.694, 9.452], [9.621, 0.854, 0.934]]}}, "run_times": ["melt and quench on the learned potential PET-MAD-S 1.6 (with VASP's single points, to correct its pressure), 6 runs (100 to 103 atoms): 5,797 to 6,289 s each on 4 vCPUs (AMD EPYC).", "r²SCAN+rVV10 relaxation in VASP, 6 runs (100 to 103 atoms): 190 to 1,234 s each on 16 vCPUs (AMD EPYC, Intel Xeon).", "r²SCAN response to a field in VASP, 4 runs (100 to 103 atoms): 578 to 1,537 s each on 16 vCPUs (AMD EPYC, Intel Xeon).", "r²SCAN response to a field in VASP (again, by damped steps, as the Born charges had missed their sum rule) (100 atoms): 1,757 s on 16 vCPUs (AMD EPYC).", "r²SCAN+rVV10 force constants in VASP, 4 runs (100 to 103 atoms): 413 to 682 s each on 16 vCPUs (AMD EPYC).", "r²SCAN+rVV10 elastic constants in VASP, 6 runs (100 to 103 atoms): 541 to 1,231 s each on 16 vCPUs (AMD EPYC, Intel Xeon).", "HSE06 levels in VASP, 4 runs (100 to 103 atoms): 74 to 182 s each on 16 vCPUs (AMD EPYC, Intel Xeon).", "r²SCAN optical spectrum in VASP, 4 runs (100 to 103 atoms): 329 to 515 s each on 16 vCPUs (AMD EPYC, Intel Xeon)."]}